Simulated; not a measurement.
{"formula": "BaRhIn", "space_group": "P2_1/c", "property": "electric field gradients and quadrupole couplings", "method": {"name": "r²SCAN", "program": "dft", "known_error": "In our tests on 74 crystals, 83 quadrupole couplings of various elements lay typically 10% from the measured ones, and within 25% four times in five, though small ones can be far off."}, "notes": ["The gradients are for atoms at rest. Vzz is the tensor's principal value of largest size. A coupling is the size of eQVzz/h, for the isotope's tabulated quadrupole moment Q (Stone, IAEA, INDC(NDS)-0833, 2021).", "Spin–orbit coupling is left out, which can move the gradients at and beside In. In our tests it moved some heavy elements' by next to nothing, and Bi's in Bi₂Se₃ by over half."], "caution": "Some of these results are doubtful; see the notes after them.", "structure": {"cell": {"a": 7.014, "b": 6.859, "c": 9.147, "beta": 126.57}, "sites": [["Ba", "4e", 0.1921, 0.1412, 0.4082], ["Rh", "4e", 0.3626, 0.6056, 0.342], ["In", "4e", 0.3137, 0.6447, 0.6089]], "relaxed_in": "r²SCAN", "starting_structure": "a calculated one from the Alexandria database"}, "values": {"sites": {"Ba": {"Vzz_1e21_V_per_m2": -3.66, "asymmetry": 0.85, "isotope": "137Ba", "quadrupole_coupling_size_MHz": 20.9, "highest_NQR_line_MHz": 11.7}, "Rh": {"Vzz_1e21_V_per_m2": 7.48, "asymmetry": 0.88}, "In": {"Vzz_1e21_V_per_m2": -22.8, "asymmetry": 0.47, "Vzz_axis": "at 21° to its shortest bond (to Rh)", "isotope": "115In", "quadrupole_coupling_size_MHz": 426, "highest_NQR_line_MHz": 69.7}}}, "ground_state": {"method": "r²SCAN", "program": "dft", "energy_above_hull_meV_per_atom": 0, "magnetic_order": "none"}, "notes_on_the_results": {"notes": ["By Löwdin's projections, In's p orbital along the axis of Vzz holds 0.77 electrons, and the two across it 0.60 each on average. These counts move charge from anions to cations, so they compare only between sites with like neighbours, and to about 0.03 electron. In our tests an imbalance of under 0.2 electron followed the gradient poorly.", "At Ba and Rh, a coarser mesh of k-points may change the gradient by up to a quarter, or by 0.04 × 10²¹ V/m² where it is small.", "Where the asymmetry is near 1, Vzz's sign and axis say little."]}, "run_times": {"this_property": ["r²SCAN single point with electric field gradients, 2 runs (12 atoms): 16 s (240 k-points) and 35 s (540 k-points) on 16 vCPUs (AMD EPYC).", "r²SCAN single point (12 atoms, 240 k-points): 19 s on 16 vCPUs (AMD EPYC).", "Together these used 19 vCPU-minutes."]}}